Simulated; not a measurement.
{"formula": "PbPtO4", "space_group": "C2/m", "property": "relaxed structure and formation energy", "method": {"name": "r²SCAN+rVV10", "program": "dft", "known_error": "On layered crystals in our tests, it missed measured formation enthalpies by 0.08 eV per atom and volumes by 1.9% on average. Its competing phases and elements may have used any of our builds. Put on one zero, their energies agreed within 0.13 meV per atom in nine of ten, but about one magnetic run in fifty ended in another state."}, "notes": ["A learned potential took the relaxation's first steps, and DFT finished it. No distortion of lower symmetry was looked for, except any that an order of spins or orbitals brings, so the crystal may be unstable against one.", "The values with spin–orbit coupling rest on a further run, with no atom moved. All the others leave it out. In our tests on four compounds of Pb, formation energies lay 0.12 eV per atom below measured enthalpies on average without the coupling, and 0.03 below with it.", "The hull is built from a list of measured and predicted phases of these elements, in the same method. Most of those were relaxed by a learned potential and then loosely by DFT, which in a few left the potential's cell as it was.", "In our tests the cohesive energies of 22 transition metals missed by 0.4 eV per atom on average, and a compound carries its elements' errors in proportion.", "Without spin–orbit coupling, which lowers free atoms of Tl, Pb, Bi and Po, the cohesive energy is too high.", "A label such as O1 counts that element's sites, in the structure's order.", "The formation energy is relative to fcc Pb, fcc Pt and O₂ molecules.", "Our list of phases has no other structure of this formula, so none was compared.", "In our tests on compounds of Rh, Ir, Pd, Pt or Au with oxygen or a halogen, the gap in r²SCAN+rVV10 was typically 30 to 50% narrower than HSE06's, which may itself be too wide."], "structure": {"cell": {"a": 8.319, "b": 3.245, "c": 5.708, "beta": 104.84}, "sites": [["Pb", "2a", 0, 0, 0], ["Pt", "2d", 0, 0.5, 0.5], ["O", "4i", 0.1154, 0, 0.4032], ["O", "4i", 0.3745, 0, 0.1524]], "relaxed_in": "r²SCAN+rVV10", "before_relaxation": {"source": "a calculated one from the Alexandria database", "space_group": "C2/m", "cell": {"a": 9.164, "b": 3.285, "c": 5.773, "beta": 104.58}, "sites": [["Pb", "2a", 0, 0, 0], ["Pt", "2d", 0, 0.5, 0.5], ["O", "4i", 0.109, 0, 0.4059], ["O", "4i", 0.384, 0, 0.1536]]}}, "values": {"formation_energy_eV_per_atom": -0.807, "energy_above_hull_meV_per_atom": 100, "cohesive_energy_eV_per_atom": 4.24, "band_gap_eV": 1.36, "gap_is_direct": false, "least_direct_gap_eV": 1.64, "density_g_per_cm3": 10.4, "volume_Å3_per_atom": 12.41, "magnetic_order": "none", "formation_energy_with_spin_orbit_eV_per_atom": -0.78, "band_gap_with_spin_orbit_eV": 1.26, "least_direct_gap_with_spin_orbit_eV": 1.64, "dimensions_of_bonding": 2, "is_polar": false, "nearest_neighbours_Å": {"Pt–O": 1.99, "Pb–O": 2.22}, "neighbours": {"Pb": "6 O (4 at 2.22 and 2 at 2.26 Å) [PbO₆ octahedron, angles 74 to 106°; 2 more O at 3.01 Å]", "Pt": "6 O (2 at 1.99 and 4 at 2.03 Å) [PtO₆ octahedron, angles 74 to 106°]", "O1": "2 Pt at 2.03 Å (106° apart) and 1 Pb at 2.26 Å", "O2": "1 Pt at 1.99 Å and 2 Pb at 2.22 Å"}, "shortest_distances_of_other_pairs_Å": {"Pb–Pb": 3.25, "Pt–Pt": 3.25, "Pb–Pt": 3.28}, "lowest_mixture_of_other_formulas": [{"formula": "Pb3Pt4O14", "space_group": "R-3m", "share_of_atoms": 0.875, "formation_energy_eV_per_atom": -0.89, "structure_is_from": "our own calculations"}, {"formula": "PbO2", "space_group": "Pbcn", "share_of_atoms": 0.125, "formation_energy_eV_per_atom": -1.029, "structure_is_from": "the Materials Project"}], "energy_above_that_mixture_meV_per_atom": 100}, "notes_on_the_results": {"notes": ["Through its 6 O, Pb shares edges with 2 Pb and 4 Pt. Through its 6 O, Pt shares edges with 4 Pb and 2 Pt.", "The strongest bonds, judged by their lengths, form layers, and the shortest contact between those is O–O at 2.76 Å.", "No moments survive from a start with parallel spins.", "The band gap is indirect, from a point near k = (0, 0.11, 0.5) to Γ. The least direct gap lies at a point near k = (0, 0.07, 0). Here k is in the reciprocal axes of the conventional cell."]}, "run_times": {"relaxation_and_ground_state": ["The learned potential PET-MAD, first guess at the structure, which DFT may not use (6 atoms): 18 s on 4 vCPUs (AMD EPYC).", "r²SCAN+rVV10 single point, 2 runs (6 atoms): 4 s (72 k-points) and 7 s (120 k-points, spin-polarised) on 4 vCPUs (Intel Xeon).", "r²SCAN+rVV10 relaxation (6 atoms, 120 k-points, 8 steps): 14 s on 4 vCPUs (Intel Xeon).", "r²SCAN+rVV10 relaxation (6 atoms, 576 k-points, 2 steps): 5 s on 16 vCPUs (Intel Xeon).", "r²SCAN+rVV10 single point with band energies, 4 runs (6 atoms, 120 k-points): from 6 s (bands at 15 k-points) to 15 s (bands at 234 k-points) on 4 vCPUs (Intel Xeon), summing to 36 s.", "r²SCAN+rVV10+SOC single point with band energies (6 atoms, 72 k-points, bands at 13 k-points): 10 s on 4 vCPUs (Intel Xeon).", "Together these used 7.3 vCPU-minutes."]}}